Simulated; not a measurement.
{"material": "amorphous Si₁₉Ge₁₄S₃₆Se₃₁", "family": "infrared chalcogenide glasses", "design": {"base": "S", "second": "Se", "second_percent": 31, "third": "Ge", "third_percent": 14, "fourth": "Si", "fourth_percent": 19}, "nominal_atomic_percent": {"Ge": 14.0, "S": 36.0, "Se": 31.0, "Si": 19.0}, "method": "One cell of this glass, which learned potentials quenched from the melt and DFT then relaxed. One cell's values scatter about the glass's. The melts were cooled under a load, which was chosen to bring six trial glasses near their measured densities. So fast a quench leaves more disorder than a real glass has, and the composition may really crystallise or unmix. VASP then calculated the cells in r²SCAN+rVV10 at one k-point, without spin. A cell counts as relaxed if no force is over 0.15 eV/Å. A learned potential proposes how the ions follow a strain or a field, and directions in which it slides are pinned. That can leave one cell's modulus a fifth too high. The moduli are Voigt's averages, an upper bound. Neighbours are counted within 0.4 Å of the sum of their covalent radii but not across four-membered rings, and their means are over the atoms. The mean bond length averages each kind of bond's median. The formation energy is from the elements' crystals and molecules, whose runs had their own cutoff and k-meshes, with no correction. The electrons' responses are plain r²SCAN's. The spectrum is of independent electrons on a finer mesh, with the empty bands raised by HSE06's shift. Tauc's line is fitted where α is 100,000 to 400,000 per cm. The index is at 1550 nm, from that spectrum alone. The index leaves out the defects' absorption, below the Tauc gap or under 0.25 eV in r²SCAN. A nearly gapless cell's index can be a fifth from the others'.", "check_against_measurements": {"summary": "Against measurements on chalcogenide films and glasses, this method's mean error, and its root-mean-square error in a change, were: density 3% low and 4% (32 cases, and 1 with no value); Young's modulus 14% low and 20% (32 cases); index 7% high and 11% (18 cases); dielectric constant κ 4% high and 24% (8 cases, and 2 with no value); Tauc gap 22% low and 29% (27 cases). Over amorphous materials of all sorts, they were 1% high and 2% for 50 bond lengths, and 1% high and 13% for 53 coordination numbers. Between like materials the Tauc gap did no better than predicting no change. There were too few cases to judge dielectric constant κ. No formation energy or thermal conductivity was compared.", "properties": {"density": {"bar": "met", "least_change_taken_as_resolved": "10%"}, "Young's modulus": {"bar": "missed, with an error in a change of 20%, against a bar of 13% and 44% for predicting no change", "least_change_taken_as_resolved": "22%"}, "refractive index": {"bar": "missed, with an error in a change of 11%, against a bar of 3.5% and 22% for predicting no change", "least_change_taken_as_resolved": "13%"}, "mean bond length": {"bar": "missed, with an error in a change of 2.7% among films, against a bar of 2% and 22% for predicting no change", "least_change_taken_as_resolved": "4%"}, "mean coordination number": {"bar": "missed, with an error in a change of 13% (15% among films), against a bar of 10% and 69% for predicting no change", "least_change_taken_as_resolved": "17%"}}, "failed": {"Tauc gap, between like materials": "an error in a change of 29%, against a bar of 9% and 24% for predicting no change"}}, "atoms_in_the_cell": {"Ge": 14, "S": 36, "Se": 31, "Si": 19}, "density_g_per_cm3": 3.019, "youngs_modulus_gpa": 15.126, "mean_coordination": 2.66, "mean_bond_length_angstrom": 2.246, "formation_energy_ev_per_atom": -0.406, "bulk_modulus_gpa": 12.38, "shear_modulus_gpa": 5.834, "failures": [], "structure_from_the_learned_potential": {"cubic_cell_side_angstrom": 14.17, "positions_angstrom": {"Ge": [[1.602, 9.56, 10.525], [1.008, 14.047, 2.847], [5.512, 12.668, 13.82], [2.391, 9.069, 7.044], [1.213, 2.99, 1.4], [9.763, 9.31, 6.766], [3.0, 6.401, 4.488], [9.564, 7.09, 9.65], [6.601, 12.235, 10.516], [13.815, 1.989, 12.786], [10.257, 7.66, 14.159], [0.557, 11.882, 7.833], [5.619, 4.912, 3.699], [11.904, 10.746, 0.261]], "S": [[3.066, 3.711, 0.413], [5.841, 3.063, 2.373], [13.771, 0.357, 4.489], [11.421, 6.458, 10.751], [3.219, 0.099, 2.969], [0.988, 11.941, 2.252], [4.627, 6.597, 2.748], [3.308, 14.141, 9.858], [6.079, 12.531, 8.358], [5.24, 6.478, 12.525], [4.205, 10.752, 2.47], [12.053, 2.95, 9.634], [13.958, 4.114, 14.148], [13.602, 9.347, 0.52], [9.493, 11.421, 6.028], [11.299, 8.373, 5.411], [8.75, 11.674, 10.351], [0.73, 11.546, 10.051], [9.22, 3.156, 1.209], [0.527, 0.969, 0.859], [2.646, 9.333, 12.53], [8.006, 7.966, 10.979], [2.031, 5.686, 11.729], [12.868, 11.193, 6.704], [2.294, 11.283, 6.634], [2.315, 3.007, 8.566], [10.37, 9.687, 13.187], [4.356, 3.026, 11.505], [5.009, 5.224, 9.211], [11.208, 0.071, 2.006], [3.275, 12.777, 13.92], [10.507, 8.982, 8.83], [7.872, 5.127, 3.945], [11.584, 1.92, 13.185], [7.611, 10.213, 3.009], [1.456, 6.97, 0.483]], "Se": [[6.141, 12.306, 5.162], [10.933, 5.775, 12.756], [13.929, 8.234, 11.195], [10.624, 1.287, 7.062], [6.012, 2.005, 8.431], [11.325, 10.908, 2.553], [8.741, 1.536, 4.118], [6.084, 14.052, 11.962], [9.311, 13.293, 13.415], [0.115, 0.09, 7.986], [7.956, 7.141, 0.386], [3.324, 8.69, 9.189], [11.759, 13.456, 10.249], [8.844, 5.469, 8.038], [7.743, 4.399, 11.69], [12.913, 12.661, 13.465], [6.374, 10.503, 13.403], [3.982, 8.485, 5.488], [11.973, 3.448, 3.175], [5.374, 10.378, 11.281], [10.908, 5.238, 6.903], [8.869, 1.238, 10.383], [7.554, 8.641, 6.25], [0.11, 8.822, 3.912], [0.275, 7.97, 7.358], [6.478, 13.513, 1.659], [11.231, 7.176, 2.114], [13.778, 3.468, 6.489], [3.547, 0.267, 6.48], [4.388, 4.568, 5.616], [1.442, 3.403, 3.669]], "Si": [[13.622, 2.51, 4.414], [11.282, 14.164, 14.041], [13.201, 9.206, 5.907], [4.834, 0.065, 8.354], [11.736, 3.207, 7.523], [1.724, 5.095, 13.71], [10.332, 1.937, 2.563], [5.525, 4.791, 11.251], [7.866, 3.282, 2.901], [7.394, 6.511, 12.446], [4.318, 3.208, 9.354], [7.705, 10.643, 5.13], [3.046, 12.416, 1.839], [10.876, 1.175, 9.337], [2.241, 0.87, 8.238], [1.427, 7.603, 12.599], [6.065, 11.683, 2.977], [9.648, 13.417, 11.152], [12.6, 9.018, 2.38]]}}, "structure_relaxed_by_dft": {"cubic_cell_side_angstrom": 14.151, "positions_angstrom": {"Ge": [[1.636, 9.613, 10.481], [1.038, 13.966, 2.787], [5.523, 12.566, 13.749], [2.365, 9.079, 6.967], [1.335, 2.979, 1.392], [9.637, 9.223, 6.838], [2.992, 6.381, 4.349], [9.549, 7.048, 9.762], [6.672, 12.327, 10.449], [13.92, 2.079, 12.815], [10.124, 7.667, 0.092], [0.56, 11.911, 7.78], [5.673, 4.878, 3.696], [11.794, 10.74, 0.286]], "S": [[3.151, 3.841, 0.448], [5.881, 2.991, 2.401], [13.799, 0.332, 4.44], [11.401, 6.49, 10.915], [3.264, 14.08, 2.922], [0.953, 11.866, 2.136], [4.714, 6.558, 2.683], [3.4, 14.113, 9.746], [6.39, 12.814, 8.275], [5.153, 6.465, 12.609], [4.145, 10.544, 2.246], [12.079, 3.008, 9.62], [14.01, 4.183, 0.098], [13.396, 9.218, 0.532], [9.232, 11.311, 6.101], [11.228, 8.406, 5.453], [8.806, 11.679, 10.388], [0.784, 11.616, 9.998], [9.259, 3.131, 1.2], [0.76, 0.936, 0.733], [2.732, 9.369, 12.461], [7.95, 7.904, 11.069], [1.955, 5.723, 11.734], [12.803, 11.24, 6.716], [2.261, 11.289, 6.534], [2.288, 3.018, 8.515], [10.173, 9.706, 13.272], [4.234, 3.028, 11.48], [4.922, 5.311, 9.277], [11.355, 0.103, 1.959], [3.281, 12.714, 13.804], [10.436, 8.945, 8.893], [7.926, 5.035, 3.991], [11.671, 1.945, 13.139], [7.508, 9.966, 3.05], [1.561, 7.09, 0.502]], "Se": [[5.833, 11.963, 5.145], [10.778, 5.76, 12.866], [13.921, 8.357, 11.237], [10.651, 1.331, 7.053], [6.019, 2.189, 8.432], [11.278, 10.978, 2.591], [8.817, 1.447, 4.069], [6.126, 14.073, 11.985], [9.34, 13.392, 13.409], [0.182, 0.143, 7.891], [7.84, 7.092, 0.498], [3.295, 8.679, 9.106], [11.803, 13.501, 10.242], [8.843, 5.405, 8.162], [7.613, 4.349, 11.769], [12.9, 12.578, 13.405], [6.336, 10.419, 13.183], [3.944, 8.448, 5.415], [12.018, 3.449, 3.169], [5.36, 10.465, 11.049], [10.869, 5.265, 6.944], [8.891, 1.284, 10.359], [7.479, 8.41, 6.305], [0.011, 8.807, 3.928], [0.242, 8.034, 7.375], [6.477, 13.28, 1.679], [10.993, 7.243, 2.27], [13.798, 3.497, 6.435], [3.66, 0.355, 6.391], [4.368, 4.591, 5.578], [1.564, 3.306, 3.674]], "Si": [[13.674, 2.486, 4.381], [11.361, 0.026, 13.984], [13.12, 9.253, 5.935], [4.945, 0.197, 8.278], [11.771, 3.249, 7.515], [1.757, 5.194, 13.748], [10.401, 1.924, 2.528], [5.407, 4.799, 11.306], [7.908, 3.217, 2.904], [7.309, 6.463, 12.537], [4.255, 3.288, 9.344], [7.521, 10.418, 5.165], [3.028, 12.281, 1.722], [10.907, 1.235, 9.327], [2.319, 0.885, 8.152], [1.474, 7.676, 12.585], [5.962, 11.426, 2.942], [9.687, 13.45, 11.137], [12.452, 9.018, 2.441]]}}, "run_times": ["melt and quench on a learned NEP in LAMMPS, and an anneal on PET-MAD-S 1.6, 6 runs (100 atoms): 1,028 to 1,270 s each on 4 vCPUs (AMD EPYC).", "r²SCAN+rVV10 relaxation in VASP, 6 runs (100 atoms): 524 to 1,717 s each on 16 vCPUs (AMD EPYC, Intel Xeon).", "r²SCAN response to a field in VASP, 4 runs (100 atoms): 1,955 to 2,726 s each on 16 vCPUs (AMD EPYC).", "r²SCAN+rVV10 force constants in VASP, 4 runs (100 atoms): 564 to 1,405 s each on 16 vCPUs (AMD EPYC, Intel Xeon).", "r²SCAN+rVV10 elastic constants in VASP, 6 runs (100 atoms): 1,078 to 1,606 s each on 16 vCPUs (AMD EPYC, Intel Xeon).", "HSE06 levels in VASP, 4 runs (100 atoms): 133 to 197 s each on 16 vCPUs (AMD EPYC).", "r²SCAN optical spectrum in VASP, 4 runs (100 atoms): 634 to 961 s each on 16 vCPUs (AMD EPYC)."]}